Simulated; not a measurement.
{"formula": "CeO2", "space_group": "Fm-3m", "property": "point defect", "of": {"defect": "B on O's site"}, "method": {"name": "HSE06 supercell at one k-point, with the atoms relaxed from where r²SCAN left them after a search in PBEsol, and corrected for its size", "program": "VASP 6.6.1, with our DFT code for the band gap and the permittivities, and pydefect 0.10.1 for the correction", "known_error": "This sort of defect wasn't checked systematically, but donors' levels deeper than 0.1 eV were 0.3 eV from measured ones on average, and anion vacancies' 0.5 eV; those tests had no relaxation in the hybrid. This method failed a later check on impurities of many sorts, though it would have passed without the cases in Ge. It missed 11 of 52 measured levels, and we allowed at most a fifth. With each missed one put at a band edge, it was off by 17% of the gap on average, and a guess of mid-gap by 24%. That leaves out 54 more, which it hadn't settled or hadn't been run for. Of the 33 in hosts other than Ge it missed 2, and was off by 9%, against that guess's 24%."}, "notes": ["The remaining notes are on the crystal's structure and ground state.", "The gap in r²SCAN is typically 20 to 30% too narrow, by our tests."], "caution": "Some of these results are doubtful; see the notes after them.", "structure": {"cell": {"a": 5.438}, "sites": [["Ce", "4a", 0, 0, 0], ["O", "8c", 0.25, 0.25, 0.25]], "relaxed_in": "r²SCAN", "starting_structure": "a measured one from the Crystallography Open Database"}, "values": {"stable_charges": null, "transition_levels": null}, "ground_state": {"method": "r²SCAN", "program": "our DFT code", "energy_above_hull_meV_per_atom": 0, "magnetic_order": "none"}, "notes_on_the_results": {"notes": ["Charges from +3 to −3 were calculated, in a supercell of 60 atoms whose images lie 10.2 Å apart. There, at one mean-value k-point, away from Γ, VASP relaxed 24 defect structures with PBEsol, and then, with r²SCAN, the best at each charge that the defect held. A relaxation stops, often at its first step in the second functional, once it is predicted to gain under 4 meV more in the first or 8 meV in the second, and that gain is counted. One that runs out of steps may have up to 50 meV left. The size correction (after Kumagai and Oba) uses a static permittivity of 29.", "The defect's levels aren't settled, since at a charge of 0 a run didn't finish or didn't settle. The study goes on without counting those runs of the defect, so none of the numbers below is settled. That leaves no calculated state at a charge of 0, though one there may be stable. It may lie far lower, so any formation energy below may be far too high, and any charge beyond those that were calculated is a guess.", "VASP then relaxed the perfect cell and six of the defect's structures in HSE06, on the same lattice. The perfect cell's atoms hardly moved. The valence-band top is the perfect cell's highest level, moved by r²SCAN's step from its k-point to the true top, and the gap of 3.5 eV is HSE06's by our DFT code.", "Its levels in HSE06 aren't settled, since not every run finished soundly.", "Counting from the valence-band top, the study from r²SCAN's energies, in the same gap, has (+3/+2) not settled; (+2/+1) not settled; (+1/0) not settled.", "These further numbers aren't settled. By HSE06's own states, at +3, +2, +1, −1 and −3, the charge is +3 throughout the gap.", "No functional gave this defect settled charges or levels, so there are none to compare."]}, "run_times": {"this_property": ["Our DFT code, r²SCAN single point (3 atoms, 6×6×6 k-mesh): 2 s on 4 vCPUs (AMD EPYC).", "Our DFT code, HSE06 single point with band energies (3 atoms, 6×6×6 k-mesh, bands at 4 k-points): 15 s on 16 vCPUs (AMD EPYC).", "Our DFT code, r²SCAN single point with band energies (3 atoms, 432 k-points, bands at 4 k-points): 3 s on 4 vCPUs (AMD EPYC).", "Our DFT code, r²SCAN DFPT Γ-point phonons, permittivity and Born charges with their ground state (3 atoms, 7×7×7 k-mesh, 8×8×8 k-mesh for the field's response in a reduced basis, 12×12×12 k-mesh for the sum of the electric susceptibility): 41 s on 4 vCPUs (AMD EPYC).", "pydefect, finite-size charge corrections, 38 runs: 1 to 4 s each on 4 vCPUs, summing to 87 s.", "Its runs, timed or not, include those on the perfect crystal, and the semilocal search for the defect's structures."]}}